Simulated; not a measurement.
{"formula": "In2(CN2)3", "space_group": "R-3c", "property": "point defect", "of": {"defect": "Zn on In's site"}, "method": {"name": "DD-RSH-CAM supercell at one k-point, with the atoms held where r²SCAN left them after a search in PBEsol, and corrected for its size", "program": "VASP 6.6.1, with our DFT code for the band gap and the permittivities, and pydefect 0.10.1 for the correction", "known_error": "Four deep acceptors' levels were 0.4 to 1.2 eV deeper than measured."}, "notes": ["Charges from +1 to −1 were calculated, in a supercell of 66 atoms whose images lie 10.3 Å apart. There, at one mean-value k-point, away from Γ, VASP relaxed seven defect structures with PBEsol, and then, with r²SCAN, the best at each charge that the defect held. A relaxation stops, often at its first step in the second functional, once it is predicted to gain under 4 meV more in the first or 8 meV in the second, and that gain is counted. One that runs out of steps may have up to 50 meV left. The size correction (after Kumagai and Oba) uses a static permittivity of 6.3 to 14.2 by axis.", "VASP then ran DD-RSH-CAM on four of the defect's structures and on the perfect cell, with the atoms held. Those are the states that were stable in r²SCAN or might become so, and the hybrid hasn't tested any other charge. The valence-band top is the perfect cell's highest level, moved by r²SCAN's step from its k-point to the true top, and the gap of 4.7 eV is DD-RSH-CAM's by our DFT code. DD-RSH-CAM's share of exact exchange falls from 100% at short range to 26% at long range, which is the inverse of the crystal's electronic permittivity, and is half way between at 0.4 Å.", "Each charge's spin was chosen at a k-point that splits degenerate levels, and in PBEsol unless another came close there, so a higher one may be the true one. Only the nearest neighbours are listed, so longer bonds may be left out.", "The remaining notes are on the crystal's structure and ground state.", "The gap in r²SCAN is typically 20 to 30% too narrow, by our tests."], "caution": "Some of these results are doubtful; see the notes after them.", "structure": {"cell": {"a": 6.094, "c": 28.914}, "sites": [["In", "12c", 0, 0, 0.1638], ["C", "18e", 0.303, 0, 0.25], ["N", "36f", 0.0047, 0.3987, 0.9574]], "relaxed_in": "r²SCAN", "starting_structure": "a calculated one from the Alexandria database"}, "values": {"host_band_gap_eV": 4.69, "stable_charges": [0, -1], "further_charges_may_be_stable": true, "transition_levels": [{"charges": "0/-1", "above_valence_band_eV": 1.14, "below_conduction_band_eV": 3.55}]}, "ground_state": {"method": "r²SCAN", "program": "our DFT code", "energy_above_hull_meV_per_atom": 0, "magnetic_order": "none"}, "notes_on_the_results": {"notes": ["A charge of +1 isn't counted, since its last carriers may belong to the host, and stay near the defect only in so small a cell. But it may be a real state of the defect.", "As the Fermi level rises through the gap, the defect's charge seems to go from +1 to 0, then −1. (+1/0) isn't settled, and came out 0.38 eV above the valence-band top and 4.31 eV below the conduction-band bottom. (0/−1) lies 1.14 eV above the valence-band top and 3.55 eV below the conduction-band bottom.", "Counting from the valence-band top, the study from r²SCAN's energies, in HSE06's gap of 3.4 eV, has (0/−1) at 0.91 eV. That puts (0/−1) 2.46 eV below HSE06's conduction-band bottom. That study's energy at a charge of 0 isn't plain r²SCAN's, whose self-interaction tends to spread a carrier. The trapped hole's energy is taken from its orbital, as calculated in the same structure without that carrier.", "At a charge of −1, it has 6 N at 2.14 to 2.26 Å, where In had 6 N at 2.21 to 2.27 Å. At a charge of 0, with one unpaired electron and 66% of the atoms' spin on two N, it has 6 N at 2.12 to 2.26 Å, where In had 6 N at 2.21 to 2.27 Å. At a charge of +1, with two unpaired electrons and 60% of the atoms' spin on eight N, it has 6 N at 2.11 to 2.22 Å, where In had 6 N at 2.21 to 2.27 Å.", "At a charge of +1, DD-RSH-CAM leaves a force of 0.7 eV/Å, net of any in the perfect cell, on an atom, so that state might gain up to some tenths of an eV by relaxing. With self-interaction taken out, the study in r²SCAN traps a hole 0.91 eV from the valence-band top, at a charge of 0. Methods can differ by half an eV or more on such a carrier, even on one structure.", "No starting structure put a second hole into the first one's distortion, so a state with two may lie lower than any here, which would deepen its level or add one."]}, "run_times": {"this_property": ["Our DFT code, r²SCAN DFPT permittivity and Born charges with their ground state (22 atoms, 49 k-points, further k-points of its own for the field's response): 22 s on 16 vCPUs (AMD EPYC).", "Our DFT code, RPA@r²SCAN dielectric matrix at one q-point with its ground state (22 atoms, 4 k-points, 1,293 empty bands, 150 eV screening cutoff): 50 s on 16 vCPUs (Intel Xeon).", "Our DFT code, DD-RSH-CAM single point (22 atoms, 32 k-points): 29 s on 16 vCPUs (AMD EPYC).", "Our DFT code, DD-RSH-CAM's screened stand-in single point with band energies (22 atoms, 32 k-points, bands at 1 k-point): 35 s on 16 vCPUs (AMD EPYC).", "Our DFT code, r²SCAN single point (22 atoms, 32 k-points): 6 s on 4 vCPUs (Intel Xeon Platinum 8375C).", "Our DFT code, HSE06 single point with band energies (22 atoms, 32 k-points, bands at 1 k-point): 28 s on 16 vCPUs (AMD EPYC).", "Our DFT code, r²SCAN single point with band energies (22 atoms, 64 k-points, bands at 4 k-points): 2 s on one H100 GPU.", "Our DFT code, r²SCAN DFPT Γ-point phonons, permittivity and Born charges with their ground state (22 atoms, 49 k-points, further k-points of its own for the field's response): 2.1 min on 4 vCPUs (AMD EPYC).", "pydefect, finite-size charge corrections, 15 runs: 2 to 4 s each on 4 vCPUs, summing to 37 s.", "Its runs, timed or not, include those on the perfect crystal, and the semilocal search for the defect's structures."]}}